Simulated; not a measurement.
{"formula": "Li2HfZrRh2Ge2", "space_group": "P-4m2", "property": "band gap", "method": {"name": "HSE06, without phonons or spin–orbit coupling, but for the values that name the coupling", "program": "dft", "known_error": "In our tests on 13 compounds of Ru, Rh or Os without moments, to which it gave under 2.3 eV, HSE06's gap was always wider than the measured one, by 0.35 eV on average."}, "notes": ["HSE06's band edges were sought on its k-mesh, at points where the ground state's bands lie at or near their edges, and where its own levels pointed to a narrower gap. So a place that symmetry doesn't fix is usually taken from those bands, and is only rough.", "The change that spin–orbit coupling makes to the gap is from HSE06 made self-consistent with it.", "Coordinates of k are in the reciprocal axes of the conventional cell."], "structure": {"cell": {"a": 4.388, "c": 6.208}, "sites": [["Li", "2g", 0, 0.5, 0.249], ["Hf", "1a", 0, 0, 0], ["Zr", "1c", 0.5, 0.5, 0.5], ["Rh", "2g", 0, 0.5, 0.7522], ["Ge", "1b", 0.5, 0.5, 0], ["Ge", "1d", 0, 0, 0.5]], "relaxed_in": "r²SCAN", "starting_structure": "a calculated one from the Open Quantum Materials Database"}, "values": {"band_gap_eV": 1.99, "gap_type": "indirect", "valence_top_at": "R", "conduction_bottom_at": "Z", "least_direct_gap_eV": 2.27, "least_direct_gap_at": "near k = (0.19, 0, 0)", "band_gap_with_spin_orbit_eV": 1.98, "least_direct_gap_with_spin_orbit_eV": 2.22}, "ground_state": {"method": "r²SCAN", "program": "dft", "energy_above_hull_meV_per_atom": 0, "band_gap_eV": 1.69, "band_gap_with_spin_orbit_eV": 1.68, "magnetic_order": "none"}, "run_times": {"this_property": ["HSE06 single point with band energies, 2 runs (8 atoms): 5 s (32 k-points, bands at 1 k-point) and 29 s (72 k-points, bands at 8 k-points) on 16 vCPUs.", "HSE06+SOC single point with band energies (8 atoms, 32 k-points, bands at 1 k-point): 67 s on 16 vCPUs (Intel Xeon).", "Together these used 27 vCPU-minutes."]}}